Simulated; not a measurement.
{"formula": "Ba6NiAgAu2", "space_group": "R3", "property": "plasma frequency and Fermi velocity", "method": {"name": "r²SCAN", "program": "The DFT code and BoltzTraP2 26.3.1", "known_error": "In our tests on 28 metals, its plasma frequencies missed the measured ones by 13% in the median and were mostly too high, most of all in the magnets Fe and FeSn, at 1.7 and 2.6 times the measured."}, "notes": ["BoltzTraP2 interpolated the bands from 4790 irreducible k-points. The sums over the Fermi surface are at 300 K, without spin–orbit coupling. The plasma frequency is Drude's, unscreened. All electrons are taken to have one mean free path λ, which isn't calculated. Correlations that make electrons heavier are left out."], "structure": {"cell": {"a": 8.082, "c": 22.736}, "sites": [["Ba", "9b", -0.0006, 0.3183, 0], ["Ba", "9b", 0.0236, 0.6715, 0.8265], ["Ni", "3a", 0, 0, 0.0782], ["Ag", "3a", 0, 0, 0.5795], ["Au", "3a", 0, 0, 0.2533], ["Au", "3a", 0, 0, 0.7454]], "relaxed_in": "r²SCAN", "starting_structure": "a calculated one from the Alexandria database"}, "values": {"plasma_frequency_eV": 1.8, "rms_fermi_velocity_1e5_m_per_s": 2.84, "resistivity_times_mean_free_path_1e-16_ohm_m2": 46.3, "lowest_plasma_frequency_eV": 1.65, "highest_plasma_frequency_eV": 2.08, "resistivity_times_mean_free_path_along_best_axis_1e-16_ohm_m2": 38.9, "resistivity_times_mean_free_path_along_worst_axis_1e-16_ohm_m2": 51.1}, "ground_state": {"method": "r²SCAN", "program": "dft", "energy_above_hull_meV_per_atom": 76, "magnetic_order": "none"}, "notes_on_the_results": {"notes": ["The plasma frequency is 1.65 eV in the ab plane and 2.08 along c, with a root mean square of 1.80. On their own k-mesh, these sums have 0.66 states per eV and atom at the Fermi level.", "The resistivity times λ is 51.1 × 10⁻¹⁶ Ω m² in the ab plane and 38.9 along c, with a harmonic mean of 46.3."]}, "run_times": {"this_property": ["r²SCAN single point with band energies, 15 runs (10 atoms, 100 k-points): from 14 s (bands at 36 k-points) to 2.2 min (bands at 1,198 k-points) on 16 vCPUs (AMD EPYC), summing to 18 min.", "BoltzTraP2, band interpolation and Boltzmann transport, 5 runs (10 atoms, 6 bands): from 3 s (36 irreducible k-points) to 24 s (1,948 irreducible k-points) on 4 vCPUs (AMD EPYC), summing to 38 s.", "BoltzTraP2, band interpolation and Boltzmann transport (10 atoms, 6 bands, 4,790 irreducible k-points): 52 s on 32 vCPUs (AMD EPYC).", "Together these used 5.4 vCPU-hours."]}}